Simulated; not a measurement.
{"material": "amorphous Hf₅₀Lu₂₈La₂₂ oxide", "nominal_atomic_percent": {"Hf": 18.18, "La": 8.0, "Lu": 10.18, "O": 63.64}, "how_its_cells_were_made": "The learned potential PET-MAD-S 1.6 cooled 6 melts of about 99 atoms (starting temperature 4400 to 4500 K) at 97 to 99 K/ps, with its pressure corrected to DFT's, to 45% of their starting temperature, and then to 300 K in a few ps. VASP, in r²SCAN+rVV10 without spin, then relaxed each glass's atoms and volume at 0 K. Springs kept the hot anions from pairing. So fast a quench leaves more disorder than a real glass has, and the composition may really crystallise or unmix.", "cell": "Number 3 of 6. One cell's values scatter about the glass's.", "atoms_in_the_cell": {"Hf": 18, "La": 8, "Lu": 10, "O": 63}, "structure": {"method": "A learned potential's quench, last relaxed in r²SCAN+rVV10 by our DFT code.", "cubic_cell_side_angstrom": 11.094, "positions_angstrom": {"Hf": [[8.76, 10.98, 2.35], [1.35, 10.27, 2.56], [5.53, 10.7, 3.78], [3.24, 2.8, 9.24], [2.01, 10.69, 8.24], [8.06, 11.06, 9.66], [1.53, 5.81, 7.8], [7.96, 5.84, 10.95], [7.1, 8.37, 1.38], [9.72, 7.64, 7.88], [9.84, 3.9, 7.54], [6.56, 2.3, 1.57], [0.57, 0.69, 11.06], [9.21, 2.79, 10.98], [3.73, 8.52, 2.23], [9.35, 5.76, 4.98], [6.42, 3.12, 9.38], [6.66, 8.33, 8.58]], "La": [[9.5, 0.26, 6.25], [5.77, 5.55, 3.47], [10.88, 2.52, 3.65], [3.07, 2.91, 2.15], [0.79, 8.6, 5.58], [3.91, 3.4, 5.79], [5.64, 0.41, 7.15], [4.47, 10.84, 10.83]], "Lu": [[4.26, 7.85, 6.24], [10.04, 8.69, 10.9], [2.09, 6.06, 3.73], [4.73, 6.2, 10.17], [2.06, 8.2, 10.37], [2.58, 0.42, 5.23], [6.55, 5.37, 7.18], [7.44, 8.63, 5.24], [0.89, 4.81, 10.9], [10.44, 6.13, 2.07]], "O": [[8.17, 9.92, 0.45], [7.3, 3.85, 0.32], [3.44, 4.44, 3.9], [5.08, 7.06, 8.23], [9.8, 0.84, 10.24], [8.36, 4.56, 6.33], [6.23, 10.19, 9.33], [7.85, 0.8, 7.87], [4.68, 1.02, 5.01], [6.67, 7.7, 10.49], [2.54, 3.52, 10.97], [0.67, 7.73, 8.16], [6.57, 6.35, 1.4], [2.47, 6.17, 9.55], [9.6, 4.5, 3.52], [0.77, 10.65, 4.4], [9.29, 6.81, 9.62], [2.5, 9.75, 0.92], [1.15, 4.86, 2.12], [5.74, 3.34, 2.96], [10.52, 5.86, 6.8], [7.9, 9.26, 3.08], [5.44, 9.54, 1.72], [4.75, 1.7, 1.02], [2.29, 6.59, 6.0], [1.32, 1.13, 1.85], [9.52, 0.68, 3.95], [1.85, 8.33, 3.21], [3.39, 10.57, 3.29], [7.78, 7.21, 7.23], [5.92, 9.12, 6.87], [9.52, 8.77, 6.07], [5.13, 5.84, 5.74], [0.3, 4.48, 8.78], [8.65, 3.3, 9.04], [7.19, 1.54, 10.62], [7.01, 10.77, 5.2], [0.45, 7.18, 0.41], [0.09, 2.7, 0.04], [2.77, 4.1, 7.7], [10.39, 2.55, 6.25], [6.82, 5.29, 9.34], [4.72, 4.06, 9.92], [0.63, 9.95, 9.97], [4.9, 1.61, 9.23], [5.92, 3.29, 7.4], [10.65, 10.28, 1.46], [7.78, 6.69, 4.33], [6.81, 0.57, 2.55], [2.99, 1.19, 7.31], [10.96, 6.73, 4.12], [8.91, 7.37, 1.15], [8.82, 9.25, 8.88], [8.82, 1.89, 1.66], [9.71, 4.8, 0.42], [0.4, 10.62, 7.11], [3.9, 6.7, 2.89], [3.33, 9.54, 9.18], [3.84, 7.63, 0.39], [5.22, 8.7, 4.3], [2.17, 1.03, 9.84], [1.98, 2.31, 4.44], [2.85, 9.6, 6.43]]}}, "density": {"method": "The volume that VASP's r²SCAN+rVV10 gave after the learned potential's quench.", "known_error": "It was 4% from the measured density (root mean square) in 45 oxide glasses and dense films.", "g_per_cm3": 8.61}, "thermal_conductivity": {"method": "Calculated by the harmonic theory of Allen and Feldman, in r²SCAN+rVV10 without spin, by our plane-wave PAW DFT code. That relaxed the cell's atoms again at its volume, to 0.003 eV/Å, and found its force constants by perturbation theory, at 500 eV and Γ. They were interpolated to 4×4×4 wavevectors, with the long-ranged forces of the Born charges. A mode's diffusivity sums its couplings to the others by the heat flux, and we gave that sum's delta function a Gaussian's standard deviation of 1 meV, which is four spacings of the lower half of the modes. The modes have Bose–Einstein statistics, and the structure is frozen at every temperature. Anharmonicity, the long free paths of sound waves, any electrons' heat and a film's interfaces are left out.", "known_error": "It usually reads low, and it failed its check on films. For about 55 bulk oxide glasses at room temperature, it gave a median 0.8 of the measured value, and 0.65 to 1.1 for eight in ten. About a quarter of those were measured as diffusivities, which we multiplied by our own heat capacities. For 19 oxide and nitride films the median was 0.8 too, but that range was 0.5 to 1.6, and it predicted the changes between one laboratory's films no better than assuming none. In–Zn and In–Ga–Zn oxides read 0.45 to 0.75, and no oxide of Hf or Zr could be checked. Other temperatures are nearly unchecked, and the cold values can be much lower still, as Si₃N₄'s was at 100 K.", "at_300_k_w_per_m_k": 0.754, "along_x_y_and_z_at_300_k_w_per_m_k": [0.757, 0.756, 0.749], "by_temperature_w_per_m_k": {"100 K": 0.403, "150 K": 0.539, "200 K": 0.637, "250 K": 0.706, "300 K": 0.754, "400 K": 0.812, "500 K": 0.844, "600 K": 0.863}}, "dielectric_response": {"method": "Perturbation theory in r²SCAN+rVV10 by our DFT code, on a shifted 2×2×2 mesh, with the ions' part from the harmonic modes at Γ. One soft mode can dominate that part in a cell.", "known_error": "These weren't themselves checked against measurements. In 356 oxide cells both constants were a median 2% above those of a method in VASP, whose static constant erred by about 25% against measured oxides. That one was 1.6 to 1.8 times too high for five of nine films with much La or Zr, and only 0.4 to 0.6 of the four highest measured constants, those of Nb₂O₅, SrTa₂O₆, LaLuO₃ and a bismuth borate.", "electronic_dielectric_constant": 4.18, "static_dielectric_constant": 18.9, "mean_born_charges_e": {"Hf": 4.77, "La": 4.27, "Lu": 3.7, "O": -2.49}}, "run_times": ["r²SCAN+rVV10 relaxation, perturbation theory with a field and Allen–Feldman sums in our DFT code (99 atoms): 760 s on 16 vCPUs (AMD EPYC)."]}